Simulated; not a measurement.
{"formula": "CaAu10In", "space_group": "Pmmm", "property": "Mössbauer parameters", "of": {"nucleus": "197Au"}, "method": {"name": "r²SCAN", "program": "dft", "known_error": "Those of linear gold(I) were 11 to 38% too small, and those of square-planar gold(III) up to 1.9 mm/s off, most of all where the measured one is near zero."}, "notes": ["Spin–orbit coupling is left out, which can move the gradients at and beside Au and In. In our tests it moved some heavy elements' by next to nothing, and Bi's in Bi₂Se₃ by over half.", "Where the asymmetry is near 1, the signs and Vzz's axis say little."], "values": {"sites": {"Au1": {"isomer_shift_mm_per_s": null, "quadrupole_splitting_mm_per_s": 3.3, "Vzz_1e21_V_per_m2": 28.6, "asymmetry": 0.74, "Vzz_axis": "along b"}, "Au2": {"isomer_shift_mm_per_s": null, "quadrupole_splitting_mm_per_s": -2.73, "Vzz_1e21_V_per_m2": -24.7, "asymmetry": 0.51, "Vzz_axis": "along c"}, "Au3": {"isomer_shift_mm_per_s": null, "quadrupole_splitting_mm_per_s": -2.37, "Vzz_1e21_V_per_m2": -22.3, "asymmetry": 0.08, "Vzz_axis": "along a"}, "Au4": {"isomer_shift_mm_per_s": null, "quadrupole_splitting_mm_per_s": -2.5, "Vzz_1e21_V_per_m2": -23.1, "asymmetry": 0.36, "Vzz_axis": "along a"}, "Au5": {"isomer_shift_mm_per_s": null, "quadrupole_splitting_mm_per_s": 3.14, "Vzz_1e21_V_per_m2": 26.7, "asymmetry": 0.83, "Vzz_axis": "at 62° to its shortest bond (to Au)"}}}, "structure": {"cell": {"a": 4.658, "b": 5.61, "c": 9.476}, "sites": [["Ca", "1a", 0, 0, 0], ["Au", "1d", 0.5, 0, 0.5], ["Au", "1f", 0.5, 0.5, 0], ["Au", "2q", 0, 0, 0.3362], ["Au", "2r", 0, 0.5, 0.1805], ["Au", "4v", 0.5, 0.243, 0.2422], ["In", "1g", 0, 0.5, 0.5]], "relaxed_in": "r²SCAN", "starting_structure": "a calculated one from the Alexandria database"}, "ground_state": {"method": "r²SCAN", "program": "dft", "energy_above_hull_meV_per_atom": 54, "magnetic_order": "none"}, "notes_on_the_results": {"notes": ["The parameters are for atoms at rest. Velocities are for the γ ray of 77.3 keV. The splitting has the sign of eQVzz, for the ground level's tabulated quadrupole moment Q of +547 mb (Stone, IAEA, INDC(NDS)-0833, 2021). A site's number counts its element's sites in the structure's order.", "At Au1 the isomer shift comes out as +0.89 mm/s.", "At Au2 the isomer shift comes out as +0.79 mm/s.", "At Au3 the isomer shift comes out as +0.98 mm/s.", "At Au4 the isomer shift comes out as +1.35 mm/s.", "At Au5 the isomer shift comes out as +0.84 mm/s.", "By Löwdin's projections in the DFT code, Au1's d orbitals hold 9.75 electrons, and dxy + dx²−y² − (dxz + dyz)/2 − dz² is −0.05, with z along the axis of Vzz; Au2's d orbitals hold 9.73 electrons, and dxy + dx²−y² − (dxz + dyz)/2 − dz² is +0.05, with z along the axis of Vzz; Au5's d orbitals hold 9.74 electrons, and dxy + dx²−y² − (dxz + dyz)/2 − dz² is −0.04, with z along the axis of Vzz. These counts move charge from anions to cations, so they compare only between sites with like neighbours, and to about 0.03 electron. A positive imbalance makes Vzz more positive, but uneven p orbitals, which aren't counted, often outweigh it.", "The isomer shift is against a source in Pt, from the density at the nucleus by a straight line that is fitted to the measured shifts of 12 sites. It misses those by nearly a fifth of their range, so the shift isn't given as a value."]}, "run_times": {"this_property": ["r²SCAN single point with electric field gradients (12 atoms, 792 k-points): 99 s on 4 vCPUs (Intel Xeon).", "r²SCAN single point with electric field gradients on a coarser k-mesh as a check (12 atoms, 378 k-points): 52 s on 4 vCPUs (Intel Xeon).", "r²SCAN single point (12 atoms, 378 k-points): 22 s on 16 vCPUs (Intel Xeon).", "Together these used 16 vCPU-minutes."]}}